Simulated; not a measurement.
{"series": "Loss of OMe from Al(OMe)Z2 as a radical, in the gas", "what_changes": "the ligand Z, which stays", "about": "These values are gathered from the members' own records, and the series may have further members that aren't given here. A pair of members is compared in the methods that have both. The methods disagree on it if two put it in opposite orders, each by more than any stated margin, and it's otherwise too close to tell if one is within that margin. Signs are counted likewise. A percentage is null where the mean size is within the margin. Agreement between methods doesn't show that they're right.", "quantities": [{"quantity": "the reaction's enthalpy at 298 K, in kJ/mol", "methods_and_checks": ["Single points, in Gaussian bases, on PBE0-D3(BJ) structures, with shared vibrational and spin–orbit terms. CCSD(T) is in a triple-zeta basis, with MP2's correction to quadruple zeta. A member may never have been made. The check that follows covers only the members that are marked as within it. On 36 measured main-group bond enthalpies (nearly all to H, halogens or alkyls, and none of them to Ga or In), ωB97M-V is off by a mean of 10 kJ/mol (3.1%), and passes the marks that were set beforehand."], "members": [{"member": "AlH2(OMe) (Z = H)", "ωB97M-V": 483.8, "PBE0-D3(BJ)": 452.3, "r²SCAN-D4": 452.5, "ωB97M(2)": 484.8, "CCSD(T)": 487.4}, {"member": "AlMe2(OMe) (Z = Me)", "ωB97M-V": 489.5, "PBE0-D3(BJ)": 456.7, "r²SCAN-D4": 457.1, "ωB97M(2)": 489.5, "CCSD(T)": 493.0}, {"member": "AlCl2(OMe) (Z = Cl)", "ωB97M-V": 469.3, "PBE0-D3(BJ)": 438.7, "r²SCAN-D4": 438.8, "ωB97M(2)": 469.2, "CCSD(T)": 476.7}, {"member": "Al(OMe)3 (Z = OMe, methoxo)", "ωB97M-V": 478.5, "PBE0-D3(BJ)": 444.9, "r²SCAN-D4": 443.5, "ωB97M(2)": 472.5, "CCSD(T)": 481.7}], "agreement": {"margin": 4.0, "all methods": {"on_each_member's_sign": {"agree": 4, "disagree": 0}, "on_each_pair's_order": {"agree": 5, "disagree": 0, "too_close_to_tell": 1}}, "PBE0-D3(BJ) against ωB97M-V": {"on_each_member's_sign": {"agree": 4, "disagree": 0}, "on_each_pair's_order": {"agree": 6, "disagree": 0}, "mean_difference": -32.1, "mean_absolute_difference_as_percent_of_the_mean_size": 6.7, "mean_absolute_difference_in_changes_between_members_as_percent_of_their_mean_size": 15.6}, "r²SCAN-D4 against ωB97M-V": {"on_each_member's_sign": {"agree": 4, "disagree": 0}, "on_each_pair's_order": {"agree": 6, "disagree": 0}, "mean_difference": -32.3, "mean_absolute_difference_as_percent_of_the_mean_size": 6.7, "mean_absolute_difference_in_changes_between_members_as_percent_of_their_mean_size": 22.2}, "ωB97M(2) against ωB97M-V": {"on_each_member's_sign": {"agree": 4, "disagree": 0}, "on_each_pair's_order": {"agree": 5, "disagree": 0, "too_close_to_tell": 1}, "mean_difference": -1.28, "mean_absolute_difference_as_percent_of_the_mean_size": 0.4, "mean_absolute_difference_in_changes_between_members_as_percent_of_their_mean_size": 32.0}, "CCSD(T) against ωB97M-V": {"on_each_member's_sign": {"agree": 4, "disagree": 0}, "on_each_pair's_order": {"agree": 6, "disagree": 0}, "mean_difference": 4.42, "mean_absolute_difference_as_percent_of_the_mean_size": 0.9, "mean_absolute_difference_in_changes_between_members_as_percent_of_their_mean_size": 19.3}}}, {"quantity": "the length of the bond that breaks, in Å", "methods_and_checks": ["Relaxed in PBE0-D3(BJ), in the DFT code. On 33 measured gas-phase bond lengths, PBE0-D3(BJ) is off by a mean of 0.009 Å (0.5%), and passes the marks that were set beforehand."], "members": [{"member": "AlH2(OMe) (Z = H)", "PBE0-D3(BJ)": 1.687}, {"member": "AlMe2(OMe) (Z = Me)", "PBE0-D3(BJ)": 1.696}, {"member": "AlCl2(OMe) (Z = Cl)", "PBE0-D3(BJ)": 1.665}, {"member": "Al(OMe)3 (Z = OMe, methoxo)", "PBE0-D3(BJ)": 1.678}]}]}